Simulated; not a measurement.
{"formula": "YCoO3", "space_group": "Pnma", "property": "point defect", "of": {"defect": "Cl on O's site", "site": ["O", "8d", 0.2, 0.5488, 0.6945]}, "method": {"name": "HSE06 supercell at one k-point, with the atoms held where r²SCAN left them after a search in PBEsol, and corrected for its size", "program": "VASP 6.6.1, with our DFT code for the band gap and the permittivities, and pydefect 0.10.1 for the correction"}, "notes": ["Charges from +1 to −1 were calculated, in a supercell of 80 atoms whose images lie 10.3 Å apart. There, at one mean-value k-point, away from Γ, VASP relaxed eleven defect structures with PBEsol, and then, with r²SCAN, the best at each charge that the defect held. A relaxation stops, often at its first step in the second functional, once it is predicted to gain under 4 meV more in the first or 8 meV in the second, and that gain is counted. One that runs out of steps may have up to 50 meV left. The size correction (after Kumagai and Oba) uses a static permittivity of 16.7 to 17.5 by axis. Of two sites it is on the one that is lowest at a charge of +1, by 0.10 eV in PBEsol. Its other charges were started only there, and on another site its levels may differ.", "Only the nearest neighbours are listed, so longer bonds may be left out. The host's Co may turn high-spin beside a defect, which wasn't sought, so lower states may have been missed.", "HSE06 may make the gap of a non-magnetic compound of Co far too wide, as it does pyrite's by over 1 eV, so levels may lie nearer one edge or both than is given.", "The remaining notes are on the crystal's structure and ground state.", "A real form can lie above another if it is made at high pressure or temperature. DFT can also misrank two forms, as r²SCAN puts rutile above anatase, and hcp Co above bcc."], "caution": "Some of these results are doubtful; see the notes after them.", "structure": {"cell": {"a": 5.413, "b": 7.358, "c": 5.131}, "sites": [["Y", "4c", 0.0697, 0.25, 0.4816], ["Co", "4a", 0, 0, 0], ["O", "4c", 0.4739, 0.25, 0.5968], ["O", "8d", 0.2, 0.5488, 0.6945]], "relaxed_in": "r²SCAN", "starting_structure": "a calculated one from the Materials Project"}, "values": {"host_band_gap_eV": 3.17, "stable_charges": [1, 0], "transition_levels": [{"charges": "+1/0", "above_valence_band_eV": 2.44, "below_conduction_band_eV": 0.73}]}, "ground_state": {"method": "r²SCAN", "program": "our DFT code", "energy_above_hull_meV_per_atom": 14, "magnetic_order": "none"}, "notes_on_the_results": {"notes": ["VASP then ran HSE06 on two of the defect's structures and on the perfect cell, with the atoms held. Those are the states that were stable in r²SCAN or might become so, and the hybrid hasn't tested any other charge. The valence-band top is the perfect cell's highest level, moved by r²SCAN's step from its k-point to the true top, and the gap of 3.2 eV is HSE06's by our DFT code.", "As the Fermi level rises through the gap, the defect's charge goes from +1 to 0. (+1/0) lies 2.44 eV above the valence-band top and 0.73 eV below the conduction-band bottom. No negative state was found to be stable in the gap.", "Counting from the valence-band top, the study from r²SCAN's energies, in the same gap, has (+1/0) at 2.48 eV.", "At a charge of +1, it has 2 Co at 2.11 to 2.14 Å and 3 Y at 2.50 to 2.71 Å, where O had 2 Co at 1.94 Å and 3 Y at 2.27 to 2.55 Å. At a charge of 0, with one unpaired electron and 58% of the atoms' spin on one Co, it has 2 Co at 2.09 to 2.13 Å and 3 Y at 2.54 to 2.68 Å, where O had 2 Co at 1.94 Å and 3 Y at 2.27 to 2.55 Å.", "At a charge of 0, HSE06 leaves a force of 1.0 eV/Å, net of any in the perfect cell, on an atom, so that state might gain up to some tenths of an eV by relaxing.", "At a charge of −1 the extra electrons spread widely from each of the search's usual starting structures that settled in PBEsol, whose conduction band lies too low. A DX centre isn't ruled out.", "The remaining notes are on the crystal's structure and ground state.", "The crystal lies 14 meV per atom above another structure of this formula, one from our own calculations in space group P2_1/m.", "At its size, the gap in r²SCAN is typically 20 to 40% too narrow, by our tests, and can be under half the real one."], "on_the_method": {"known_error": "Twenty donors' levels were 0.13 eV from measured ones on average, but the eight deeper than 0.1 eV were 0.3 off and the worst 1.2."}}, "run_times": {"this_property": ["Our DFT code, r²SCAN single point, 2 runs (20 atoms): 9 s (54 k-points) and 15 s (200 k-points) on 4 vCPUs (AMD EPYC).", "Our DFT code, HSE06 single point with band energies (20 atoms, 90 k-points, bands at 4 k-points): 3.4 min on 16 vCPUs (AMD EPYC).", "Our DFT code, r²SCAN single point with band energies (20 atoms, 96 k-points, bands at 4 k-points): 21 s on 4 vCPUs (AMD EPYC).", "Our DFT code, r²SCAN DFPT Γ-point phonons, permittivity and Born charges with their ground state (20 atoms, 120 k-points, further k-points of its own for the field's response): 3.2 min on 16 vCPUs (AMD EPYC).", "pydefect, finite-size charge corrections, 14 runs: 2 to 3 s each on 4 vCPUs, summing to 39 s.", "Its runs, timed or not, include those on the perfect crystal, and the semilocal search for the defect's structures."]}}